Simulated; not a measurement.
{"formula": "Sr2Cu3ZnGa4", "space_group": "P-4m2", "property": "optical response and colour of a metal", "method": {"name": "r²SCAN", "program": "our DFT code", "known_error": "In our tests on 21 metals, its reflectance near 633 nm missed the measured one by 4 percentage points in the median, but by 19 to 28 in copper, TiN and AuAl₂, and in an earlier test by 38 in VN."}, "notes": ["The spectrum is that of independent particles, without local fields or spin–orbit coupling. The free electrons' damping isn't calculated, but taken as 0.1 eV. The transitions between bands are smeared by 0.1 eV, and their lifetimes, which would smooth peaks and dips, are left out.", "A reflectance is a flat surface's at normal incidence, and the colour is that of its mirror reflection in daylight. They and ε are means over polarisations. The film is free-standing and has that mean ε, and the sunlight is AM1.5G. The sphere is far smaller than the wavelength, and a value for a range is a mean over photon energy.", "r²SCAN puts the filled d bands of Cu too high, so any transitions from them begin too low, in a true metal by some tenths of an eV.", "The lowest plasmon is taken as the first energy at which ε₁ rises through zero with an ε₂ under 2, or under 5 if that zero is sharp. The strongest peak of energy loss can lie far higher. Over 8 eV ε₁ often grazes zero, so the plasmon can be many eV wide, and another zero could have counted. Its energy hasn't been tested against measurement."], "values": {"unscreened_plasma_energy_of_free_electrons_eV": 5.58, "least_unscreened_plasma_energy_over_polarisations_eV": 4.45, "polarisation_of_plasmon_and_onset": "across c", "lowest_plasmon_eV": 12.57, "interband_onset_eV": null, "reflectance_percent": {"450 nm": 62, "550 nm": 68, "633 nm": 72, "650 nm": 73}, "permittivity_at_633_nm": {"ε1": -14, "ε2": 13}, "interband_ε2": {"0.5 eV": 50, "0.75 eV": 31, "1 eV": 30, "1.25 eV": 22, "1.5 eV": 23, "2 eV": 13, "3 eV": 5.2, "5 eV": 5.8}, "plasmonic_quality_−ε1/ε2_at_633_nm": 1.0, "colour_CIELAB": {"L*": 86, "a*": 0, "b*": 5, "C*": 5}, "sunlight_absorbed_by_an_opaque_piece_percent": 29, "daylight_through_a_10_nm_film_percent": 32, "width_of_hyperbolic_range_eV": 0.0, "absorption_of_a_small_sphere_in_water_um2_per_um3": {"400 to 700 nm": 28, "700 to 1350 nm": 4.3}, "mean_interband_ε2_from_800_to_2500_nm": 29}, "structure": {"cell": {"a": 4.284, "c": 10.371}, "sites": [["Sr", "2g", 0, 0.5, 0.2502], ["Cu", "1a", 0, 0, 0], ["Cu", "2g", 0, 0.5, 0.6258], ["Zn", "1b", 0.5, 0.5, 0], ["Ga", "1c", 0.5, 0.5, 0.5], ["Ga", "1d", 0, 0, 0.5], ["Ga", "2g", 0, 0.5, 0.8703]], "relaxed_in": "r²SCAN", "starting_structure": "a calculated one from the Alexandria database"}, "ground_state": {"method": "r²SCAN", "program": "our DFT code", "energy_above_hull_meV_per_atom": 58, "magnetic_order": "none"}, "repeats": [{"of": "a metal's optical spectrum", "report": ["Where the record gives no value, any figure that this repeat has for it isn't a value either.", "Optical spectrum by independent particles, in VASP with r²SCAN, on the structure that r²SCAN relaxed in our DFT code, without local fields or spin–orbit coupling. It takes from our DFT code what the highest bands add to ε₁. The free electrons' damping isn't calculated, but taken as 0.1 eV. VASP smears the transitions by 0.25 eV, against 0.1 in our DFT code, so more of the lowest ones' absorption can show at 0.5 eV.", "The free electrons' plasma energy is 5.24 eV (5.9 across c and 3.7 along c). The plasmon is given for light polarised across c, where the crystal conducts best. With the other transitions, the lowest plasmon lies at 12.57 eV, where that polarisation's ε₁ rises through zero and ε₂, with the free electrons' part, is 0.54.", "The transitions between bands give a mean ε₂ of 87 at 0.5 eV, 29 at 1 eV, 13 at 2 eV, 5.8 at 3 eV and 5.8 at 5 eV. Up to 8 eV, it has a peak of 8.3 at 4.1 eV. For light polarised across c, their ε₂ is already over 1 at 0.3 eV, the lowest energy that is looked at, so no onset is given. A clear window, in which it stays under 1 just above the plasmon, is looked for only where the plasmon lies under 5 eV.", "At 633 nm (1.96 eV) the mean ε is −13 + 14i, so that −ε₁/ε₂ is 0.95, and a flat surface reflects 71%, as a mean over polarisations. By axis it reflects 70% across c and 74% along c, a contrast of 4 points.", "It reflects 60% at 450 nm, 67% at 550 nm and 72% at 650 nm. In daylight that is a lightness L* of 86, with a* = 0 (red is positive and green negative) and b* = 7 (yellow is positive and blue negative), for a chroma of 7.", "An opaque piece absorbs 30% of sunlight (AM1.5G), and a free film 10 nm thick, with its ε averaged over directions, would pass 32% of daylight.", "A sphere of it in water, far smaller than the wavelength, has a cross-section for absorption, in μm² for each μm³, of 27 from 400 to 700 nm and 4.3 from 700 to 1350 nm, as means over photon energy. Between 0.5 and 5 eV its most prominent peak is at 3.21 eV, where it is 54 and ε is −3.4 + 5.9i for the polarisation that absorbs most. By 5 eV it has risen further, to 93. The sphere's plasmon needs ε₁ near −3.5 and a small ε₂.", "From 800 to 2500 nm the transitions between bands give a mean ε₂ of 34. Within that range their ε₂ is 87 at 0.5 eV, 38 at 0.75 eV, 29 at 1 eV, 24 at 1.25 eV and 24 at 1.5 eV.", "From 3.19 eV to 4.33 eV, ε₁ is negative for one polarisation and positive for another. But to count as hyperbolic it has to be larger in size than ε₂ in both, and no such range is 0.05 eV wide. Within that stretch it comes nearest at 3.48 eV, where ε is −1.3 + 6.5i across c and 1.2 + 6.1i along c.", "These values are from the mean of the spectra on several k-meshes, whose plasma energies are 5.2, 5.3 and 5.3 eV."]}], "notes_on_the_results": {"notes": ["The free electrons' plasma energy is 5.58 eV (6.1 across c and 4.4 along c). The plasmon is given for light polarised across c, where the crystal conducts best. With the transitions between bands, the lowest plasmon lies at 12.57 eV, where that polarisation's ε₁ rises through zero and ε₂, with the free electrons' part, is 0.54.", "Up to 8 eV, the mean ε₂ of the transitions between bands has a local peak of 8.6 at 4.0 eV. For light polarised across c, the ε₂ of the transitions between bands is already over 1 at 0.3 eV, the lowest energy that is looked at, so no onset is given. A clear window, in which it stays under 1 just above the plasmon, is looked for only where the plasmon lies under 5 eV.", "Between 0.5 and 5 eV, a small sphere of it in water absorbs with its most prominent peak at 3.18 eV, where its cross-section for each volume is 56 μm² per μm³ and ε is −3.7 + 5.4i for the polarisation that absorbs most. By 5 eV that cross-section has risen further, to 93. The sphere's plasmon needs ε₁ near −3.5 and a small ε₂.", "From 3.14 eV to 4.43 eV, ε₁ is negative for one polarisation and positive for another. But to count as hyperbolic it has to be larger in size than ε₂ in both, and no such range is 0.05 eV wide. Within that stretch it comes nearest at 3.32 eV, where ε is −2.2 + 5.3i across c and 1.9 + 4.6i along c."]}, "run_times": {"this_property": ["Our DFT code, r²SCAN single point with independent-particle optics (10 atoms, 294 k-points, 147-point k-mesh for the optics, 140 bands, k·p interpolation between the k-points): 88 s on 4 vCPUs (AMD EPYC)."]}}